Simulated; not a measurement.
{"formula": "Sc3NiIr2Al3", "space_group": "P-62m", "property": "plasma frequency and Fermi velocity", "method": {"name": "r²SCAN", "program": "The DFT code and BoltzTraP2 26.3.1", "known_error": "In our tests on 28 metals, its plasma frequencies missed the measured ones by 13% in the median and were mostly too high, most of all in the magnets Fe and FeSn, at 1.7 and 2.6 times the measured."}, "notes": ["BoltzTraP2 interpolated the bands from 720 irreducible k-points. The sums over the Fermi surface are at 300 K, without spin–orbit coupling. The plasma frequency is Drude's, unscreened. All electrons are taken to have one mean free path λ, which isn't calculated. Correlations that make electrons heavier are left out."], "values": {"plasma_frequency_eV": 4.13, "rms_fermi_velocity_1e5_m_per_s": 4.4, "resistivity_times_mean_free_path_1e-16_ohm_m2": 13.7, "lowest_plasma_frequency_eV": 2.67, "highest_plasma_frequency_eV": 6.07, "resistivity_times_mean_free_path_along_best_axis_1e-16_ohm_m2": 6.4, "resistivity_times_mean_free_path_along_worst_axis_1e-16_ohm_m2": 32.3}, "structure": {"cell": {"a": 6.773, "c": 3.735}, "sites": [["Sc", "3f", 0.4078, 0, 0], ["Ni", "1a", 0, 0, 0], ["Ir", "2d", "1/3", "2/3", 0.5], ["Al", "3g", 0.7588, 0, 0.5]], "relaxed_in": "r²SCAN", "starting_structure": "a calculated one from the Open Quantum Materials Database"}, "ground_state": {"method": "r²SCAN", "program": "dft", "energy_above_hull_meV_per_atom": 64, "magnetic_order": "none"}, "notes_on_the_results": {"notes": ["The plasma frequency is 2.67 eV in the ab plane and 6.07 along c, with a root mean square of 4.13. On their own k-mesh, these sums have 0.55 states per eV and atom at the Fermi level.", "The resistivity times λ is 32.3 × 10⁻¹⁶ Ω m² in the ab plane and 6.40 along c, with a harmonic mean of 13.7."]}, "run_times": {"this_property": ["r²SCAN single point with band energies, 2 runs (9 atoms, 396 k-points): 21 s (bands at 56 k-points) and 26 s (bands at 140 k-points) on 4 vCPUs (Intel Xeon).", "r²SCAN single point with band energies, 5 runs (9 atoms, 396 k-points): from 13 s (bands at 312 k-points) to 20 s (bands at 720 k-points) on 16 vCPUs (AMD EPYC), summing to 82 s.", "BoltzTraP2, band interpolation and Boltzmann transport, 4 runs (9 atoms, 7 bands): from 7 s (140 irreducible k-points) to 12 s (720 irreducible k-points) on 4 vCPUs (AMD EPYC), summing to 36 s.", "Together these used 27 vCPU-minutes."]}}